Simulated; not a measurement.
{"formula": "Sr2Pd9Sn4", "space_group": "P-3m1", "property": "electric field gradients and quadrupole couplings", "method": {"name": "r²SCAN", "program": "our DFT code", "known_error": "In our tests on 74 crystals, 83 quadrupole couplings of various elements lay typically 10% from the measured ones, and within 25% four times in five, though small ones can be far off."}, "notes": ["The gradients are for atoms at rest. Vzz is the tensor's principal value of largest size. A coupling is the size of eQVzz/h, for the isotope's tabulated quadrupole moment Q (Stone, IAEA, INDC(NDS)-0833, 2021). A site's number counts its element's sites in the structure's order.", "Spin–orbit coupling is left out, which can move the gradients at and beside Sn. In our tests it moved some heavy elements' by next to nothing, and Bi's in Bi₂Se₃ by over half."], "caution": "Some of these results are doubtful; see the notes after them.", "structure": {"cell": {"a": 4.517, "c": 17.334}, "sites": [["Sr", "2d", "1/3", "2/3", 0.256], ["Pd", "1a", 0, 0, 0], ["Pd", "2c", 0, 0, 0.1534], ["Pd", "2c", 0, 0, 0.3741], ["Pd", "2d", "1/3", "2/3", 0.0611], ["Pd", "2d", "1/3", "2/3", 0.4485], ["Sn", "2d", "1/3", "2/3", 0.6001], ["Sn", "2d", "1/3", "2/3", 0.8984]], "relaxed_in": "r²SCAN", "starting_structure": "a calculated one from the Alexandria database"}, "values": {"sites": {"Sr": {"Vzz_1e21_V_per_m2": -4.35, "asymmetry": 0.0, "isotope": "87Sr", "quadrupole_coupling_size_MHz": 32.1, "highest_NQR_line_MHz": 5.34}, "Pd1": {"Vzz_1e21_V_per_m2": -1.68, "asymmetry": 0.0, "Vzz_axis": "along c (towards a neighbouring Pd)", "isotope": "105Pd", "quadrupole_coupling_size_MHz": 26.9, "highest_NQR_line_MHz": 8.06}, "Pd2": {"Vzz_1e21_V_per_m2": -1.23, "asymmetry": 0.0, "Vzz_axis": "along c (towards a neighbouring Pd)", "isotope": "105Pd", "quadrupole_coupling_size_MHz": 19.7, "highest_NQR_line_MHz": 5.9}, "Pd3": {"Vzz_1e21_V_per_m2": 2.7, "asymmetry": 0.0, "Vzz_axis": "along c", "isotope": "105Pd", "quadrupole_coupling_size_MHz": 43.1, "highest_NQR_line_MHz": 12.9}, "Pd4": {"Vzz_1e21_V_per_m2": 3.44, "asymmetry": 0.0, "Vzz_axis": "along c (towards a neighbouring Sn)", "isotope": "105Pd", "quadrupole_coupling_size_MHz": 54.9, "highest_NQR_line_MHz": 16.5}, "Pd5": {"Vzz_1e21_V_per_m2": 3.83, "asymmetry": 0.0, "Vzz_axis": "along c (towards a neighbouring Sn)", "isotope": "105Pd", "quadrupole_coupling_size_MHz": 61.1, "highest_NQR_line_MHz": 18.3}, "Sn1": {"Vzz_1e21_V_per_m2": 11.4, "asymmetry": 0.0}, "Sn2": {"Vzz_1e21_V_per_m2": 9.22, "asymmetry": 0.0}}}, "ground_state": {"method": "r²SCAN", "program": "our DFT code", "energy_above_hull_meV_per_atom": 87, "magnetic_order": "none"}, "notes_on_the_results": {"notes": ["At Pd1, a coarser mesh of k-points changes the gradient by 21%.", "At Pd2, a coarser mesh of k-points changes the gradient by 10%.", "At Pd3, a coarser mesh of k-points changes the gradient by 10%.", "At Pd4, a coarser mesh of k-points changes the gradient by 8%.", "At Pd5, a coarser mesh of k-points changes the gradient by 12%.", "By Löwdin's projections, Pd3's d orbitals hold 9.39 electrons, and dxy + dx²−y² − (dxz + dyz)/2 − dz² is −0.15, with z along the axis of Vzz; Pd4's d orbitals hold 9.38 electrons, and dxy + dx²−y² − (dxz + dyz)/2 − dz² is −0.02, with z along the axis of Vzz; Pd5's d orbitals hold 9.37 electrons, and dxy + dx²−y² − (dxz + dyz)/2 − dz² is +0.04, with z along the axis of Vzz. These counts move charge from anions to cations, so they compare only between sites with like neighbours, and to about 0.03 electron. A positive imbalance makes Vzz more positive, but uneven p orbitals, which aren't counted, often outweigh it.", "The gradient at Pd1, Pd2, Pd3, Pd4 and Pd5 is what is left of large parts that cancel. In our repeats of gradients over 0.3 × 10²¹ V/m² that passed our other checks, our DFT code's and VASP's sizes differed by over a quarter at 3 of 36 sites of Pd and 12 of 55 of Pt.", "At Sr, Sn1 and Sn2, a coarser mesh of k-points may change the gradient by up to a quarter, or by 0.04 × 10²¹ V/m² where it is small."]}, "run_times": {"this_property": ["Our DFT code, r²SCAN single point with electric field gradients, 2 runs (15 atoms): 11 s (363 k-points) and 30 s (784 k-points) on 16 vCPUs (Intel Xeon).", "Our DFT code, r²SCAN single point (15 atoms, 363 k-points): 16 s on 16 vCPUs (Intel Xeon).", "Together these used 15 vCPU-minutes."]}}